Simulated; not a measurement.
{"formula": "CaHfAs2", "space_group": "R-3m", "property": "Bader charges", "method": {"name": "r²SCAN, with Bader's analysis of the density", "program": "our DFT code", "known_error": "In our tests on over 100 crystals, our DFT code's and VASP's mean charges of an element differed by 0.01 e in the median, and by about 0.3 e at most, in perchlorates, where our DFT code's match a calculation with all the electrons."}, "notes": ["A Bader charge is not an oxidation state: in a salt it's usually smaller, and in an alloy it also counts how the atoms share the space.", "Our own script averages the atoms' charges, and gives any maximum of the density on a bond between two like atoms of a non-metal or metalloid to those atoms.", "Electrons between the atoms, as in an electride, count as an atom's unless the density has a maximum there.", "The values leave out spin–orbit coupling."], "structure": {"cell": {"a": 3.941, "c": 20.302}, "sites": [["Ca", "3a", 0, 0, 0], ["Hf", "3b", 0, 0, 0.5], ["As", "6c", 0, 0, 0.2413]], "relaxed_in": "r²SCAN", "starting_structure": "a calculated one from the Alexandria database"}, "values": {"mean_charges_e": {"Ca": 1.41, "Hf": 1.89, "As": -1.65}, "mean_basin_volumes_Å3": {"Ca": 13.6, "Hf": 14.3, "As": 31.6}}, "ground_state": {"method": "r²SCAN", "program": "our DFT code", "energy_above_hull_meV_per_atom": 0, "magnetic_order": "none"}, "run_times": {"this_property": ["Our DFT code, r²SCAN single point with Bader charges (4 atoms, 2,704 k-points): 26 s on 4 vCPUs (AMD EPYC)."]}}